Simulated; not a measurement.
{"material": "amorphous In₇₄Sn₂₆ oxide", "nominal_atomic_percent": {"In": 28.14, "O": 61.98, "Sn": 9.89}, "how_its_cells_were_made": "The learned potential PET-MAD-S 1.6 cooled 6 melts of about 100 atoms (starting temperature 3600 to 4100 K) at 79 to 260 K/ps, with its pressure corrected to DFT's, to 45% of their starting temperature, and then to 300 K in a few ps. VASP, in r²SCAN+rVV10 without spin, then relaxed each glass's atoms and volume at 0 K. Springs kept the hot anions from pairing. So fast a quench leaves more disorder than a real glass has, and the composition may really crystallise or unmix.", "cell": "Number 5 of 6. One cell's values scatter about the glass's.", "atoms_in_the_cell": {"In": 28, "O": 60, "Sn": 9}, "structure": {"method": "A learned potential's quench, last relaxed in r²SCAN+rVV10 by our DFT code.", "cubic_cell_side_angstrom": 10.885, "positions_angstrom": {"In": [[4.46, 3.0, 3.85], [0.84, 2.3, 3.57], [3.45, 0.36, 1.28], [3.28, 7.27, 10.39], [6.77, 2.61, 6.58], [6.66, 0.24, 3.54], [4.73, 10.68, 6.26], [2.95, 4.13, 0.85], [7.47, 10.74, 8.38], [5.83, 5.55, 1.7], [3.37, 5.71, 7.14], [5.99, 4.59, 9.39], [0.33, 7.47, 5.26], [1.05, 3.63, 6.44], [9.44, 9.24, 2.78], [9.77, 2.62, 8.68], [1.37, 10.83, 7.18], [0.87, 10.43, 10.7], [1.11, 7.52, 1.85], [8.8, 6.81, 10.77], [8.69, 0.78, 0.9], [6.15, 5.57, 4.98], [8.61, 5.46, 7.19], [9.57, 0.96, 5.53], [4.47, 8.17, 3.98], [6.38, 9.09, 0.43], [9.25, 6.09, 3.34], [7.67, 8.7, 5.63]], "O": [[7.67, 1.91, 4.8], [5.32, 0.06, 0.48], [6.25, 4.1, 3.21], [2.88, 3.72, 7.46], [9.98, 4.96, 10.56], [10.05, 2.08, 10.65], [8.77, 1.4, 7.39], [8.84, 9.62, 7.1], [7.59, 9.96, 1.91], [1.7, 6.05, 0.44], [10.46, 2.87, 5.16], [7.68, 8.95, 9.6], [7.0, 7.09, 0.85], [7.64, 6.22, 9.08], [2.09, 8.85, 0.45], [1.79, 0.76, 2.57], [2.78, 7.24, 3.11], [0.48, 6.04, 3.57], [2.36, 3.45, 4.58], [3.71, 9.77, 2.74], [6.0, 9.5, 4.69], [9.83, 7.41, 1.67], [6.04, 6.89, 3.37], [4.43, 5.53, 0.1], [0.85, 1.95, 7.89], [6.66, 3.9, 0.31], [5.07, 6.04, 8.24], [4.99, 8.32, 9.92], [8.3, 4.83, 4.84], [4.88, 1.07, 4.4], [4.69, 2.77, 9.59], [9.72, 2.17, 2.53], [3.24, 0.64, 7.62], [4.21, 2.38, 1.53], [0.86, 0.48, 5.15], [9.92, 6.97, 6.86], [0.06, 10.27, 8.84], [7.05, 6.84, 6.49], [10.51, 7.36, 9.62], [6.06, 9.24, 7.33], [8.82, 4.57, 2.04], [1.15, 3.65, 1.96], [7.12, 1.77, 2.05], [9.14, 7.82, 4.39], [10.56, 4.49, 7.96], [6.02, 0.95, 7.38], [1.78, 3.73, 10.0], [0.63, 8.91, 3.54], [0.84, 8.86, 6.72], [3.78, 4.73, 2.74], [2.37, 0.94, 10.43], [4.09, 6.32, 5.26], [2.22, 6.6, 8.67], [5.32, 3.82, 5.75], [3.21, 9.46, 5.42], [7.63, 3.81, 8.03], [1.57, 5.75, 5.91], [8.65, 10.43, 4.35], [10.22, 10.33, 1.14], [7.46, 1.15, 10.12]], "Sn": [[2.1, 10.2, 3.93], [6.3, 7.65, 8.46], [2.8, 2.26, 8.86], [5.87, 2.02, 0.28], [10.32, 3.58, 1.05], [2.48, 5.5, 4.06], [10.24, 8.55, 8.05], [0.75, 5.52, 9.51], [8.04, 3.22, 3.35]]}}, "density": {"method": "The volume that VASP's r²SCAN+rVV10 gave after the learned potential's quench.", "known_error": "It was 4% from the measured density (root mean square) in 45 oxide glasses and dense films.", "g_per_cm3": 6.75}, "thermal_conductivity": {"method": "Calculated by the harmonic theory of Allen and Feldman, in r²SCAN+rVV10 without spin, by our plane-wave PAW DFT code. That relaxed the cell's atoms again at its volume, to 0.003 eV/Å, and found its force constants by perturbation theory, at 500 eV and Γ. They were interpolated to 4×4×4 wavevectors, with the long-ranged forces of the Born charges. A mode's diffusivity sums its couplings to the others by the heat flux, and we gave that sum's delta function a Gaussian's standard deviation of 1.1 meV, which is four spacings of the lower half of the modes. The modes have Bose–Einstein statistics, and the structure is frozen at every temperature. Anharmonicity, the long free paths of sound waves, any electrons' heat and a film's interfaces are left out.", "known_error": "It usually reads low, and it failed its check on films. For about 55 bulk oxide glasses at room temperature, it gave a median 0.8 of the measured value, and 0.65 to 1.1 for eight in ten. About a quarter of those were measured as diffusivities, which we multiplied by our own heat capacities. For 19 oxide and nitride films the median was 0.8 too, but that range was 0.5 to 1.6, and it predicted the changes between one laboratory's films no better than assuming none. In–Zn and In–Ga–Zn oxides read 0.45 to 0.75, and no oxide of Hf or Zr could be checked. Other temperatures are nearly unchecked, and the cold values can be much lower still, as Si₃N₄'s was at 100 K.", "at_300_k_w_per_m_k": 0.772, "along_x_y_and_z_at_300_k_w_per_m_k": [0.731, 0.807, 0.779], "by_temperature_w_per_m_k": {"100 K": 0.427, "150 K": 0.564, "200 K": 0.66, "250 K": 0.726, "300 K": 0.772, "400 K": 0.827, "500 K": 0.857, "600 K": 0.874}}, "dielectric_response": {"method": "Perturbation theory in r²SCAN+rVV10 by our DFT code, on a shifted 2×2×2 mesh, with the ions' part from the harmonic modes at Γ. One soft mode can dominate that part in a cell.", "known_error": "These weren't themselves checked against measurements. In 356 oxide cells both constants were a median 2% above those of a method in VASP, whose static constant erred by about 25% against measured oxides. That one was 1.6 to 1.8 times too high for five of nine films with much La or Zr, and only 0.4 to 0.6 of the four highest measured constants, those of Nb₂O₅, SrTa₂O₆, LaLuO₃ and a bismuth borate.", "electronic_dielectric_constant": 4.37, "static_dielectric_constant": 14.6, "mean_born_charges_e": {"In": 3.27, "O": -2.12, "Sn": 3.97}}, "notes_on_the_results": {"remarks": ["1 of the 6 melts showed Bragg peaks at first, and ended amorphous only when cooled again, faster."]}, "run_times": ["r²SCAN+rVV10 relaxation, perturbation theory with a field and Allen–Feldman sums in our DFT code (97 atoms): 551 s on 16 vCPUs (AMD EPYC)."]}